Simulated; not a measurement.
{"formula": "TiCuZn", "space_group": "P-6m2", "property": "electric field gradients and quadrupole couplings", "method": {"name": "r²SCAN", "program": "dft", "known_error": "In our tests on 74 crystals, 83 quadrupole couplings of various elements lay typically 10% from the measured ones, and within 25% four times in five, though small ones can be far off."}, "notes": ["The gradients are for atoms at rest. Vzz is the tensor's principal value of largest size. A coupling is the size of eQVzz/h, for the isotope's tabulated quadrupole moment Q (Stone, IAEA, INDC(NDS)-0833, 2021)."], "caution": "Some of these results are doubtful; see the notes after them.", "structure": {"cell": {"a": 4.269, "c": 2.619}, "sites": [["Ti", "1a", 0, 0, 0], ["Cu", "1d", "1/3", "2/3", 0.5], ["Zn", "1f", "2/3", "1/3", 0.5]], "relaxed_in": "r²SCAN", "starting_structure": "a calculated one from the Alexandria database"}, "values": {"sites": {"Ti": {"Vzz_1e21_V_per_m2": -1.17, "asymmetry": 0.0, "isotope": "49Ti", "quadrupole_coupling_size_MHz": 6.98, "highest_NQR_line_MHz": 1.5}, "Cu": {"Vzz_1e21_V_per_m2": 2.19, "asymmetry": 0.0, "Vzz_axis": "along c (towards a neighbouring Cu)", "isotope": "63Cu", "quadrupole_coupling_size_MHz": 11.7, "highest_NQR_line_MHz": 5.84}, "Zn": {"Vzz_1e21_V_per_m2": 6.42, "asymmetry": 0.0, "isotope": "67Zn", "quadrupole_coupling_size_MHz": 18.9, "highest_NQR_line_MHz": 5.68}}}, "ground_state": {"method": "r²SCAN", "program": "dft", "energy_above_hull_meV_per_atom": 53, "magnetic_order": "none"}, "notes_on_the_results": {"notes": ["By Löwdin's projections, Cu's d orbitals hold 9.71 electrons, and dxy + dx²−y² − (dxz + dyz)/2 − dz² is −0.03, with z along the axis of Vzz. These counts move charge from anions to cations, so they compare only between sites with like neighbours, and to about 0.03 electron. A positive imbalance makes Vzz more positive, but uneven p orbitals, which aren't counted, often outweigh it.", "At Ti and Zn, a coarser mesh of k-points may change the gradient by up to a quarter, or by 0.04 × 10²¹ V/m² where it is small."]}, "run_times": {"this_property": ["r²SCAN single point with electric field gradients (3 atoms, 29,068 k-points): 18 s on 16 vCPUs (AMD EPYC).", "r²SCAN single point with electric field gradients (3 atoms, 11,191 k-points): 30 s on 4 vCPUs (AMD EPYC).", "r²SCAN single point (3 atoms, 6,400 k-points): 21 s on 4 vCPUs (AMD EPYC).", "Together these used 8.2 vCPU-minutes."]}}